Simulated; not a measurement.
{"formula": "Na2UO4", "space_group": "Pbca", "property": "refractive index and optical absorption", "method": {"name": "r²SCAN with spin–orbit coupling, by independent particles, with the shift that would give HSE06's gap without the coupling, and without excitons, local fields or phonons", "program": "dft", "known_error": "In our tests it missed 15 measured gaps of compounds of Tl, Pb or Bi by 0.4 eV on average, mostly too low, and eight refractive indices were 4% too high."}, "notes": ["Each transition is smeared by 0.1 eV, which limits how well an onset is placed.", "The remaining notes are on the crystal's structure and ground state.", "A real form can lie above another if it is made at high pressure or temperature. DFT can also misrank two forms, as r²SCAN puts rutile above anatase, and hcp Co above bcc.", "Where empty 5f levels set the gap, that in r²SCAN can be far narrower than a hybrid functional's, and we haven't tested it against measurement.", "With spin–orbit coupling a gap in r²SCAN is usually too narrow, so it needn't be nearer the real one than the gap without."], "caution": "Some of these results are doubtful; see the notes after them.", "values": {"refractive_index_at_long_wavelengths": 1.88, "electronic_permittivity": 3.52, "refractive_index_at_589_nm": 1.92, "refractive_index_at_589_nm_by_polarisation": {"along a": 1.94, "along b": 1.93, "along c": 1.91}, "birefringence_at_long_wavelengths": 0.01, "birefringence_at_589_nm": 0.03, "abbe_number": 25, "onset_of_direct_absorption_at_1_per_μm_eV": 3.76, "onset_above_band_gap_eV": 0.15, "onset_of_direct_absorption_at_10_per_μm_eV": 4.58, "direct_absorption_at_589_nm_per_μm": 0, "efficiency_of_an_ideal_solar_cell_0.5_μm_thick_by_direct_absorption_percent": 0.4}, "structure": {"cell": {"a": 5.772, "b": 5.962, "c": 11.674}, "sites": [["Na", "8c", 0.0042, 0.0585, 0.3349], ["U", "4a", 0, 0, 0], ["O", "8c", 0.1141, 0.5401, 0.653], ["O", "8c", 0.2017, 0.7076, 0.9507]], "relaxed_in": "r²SCAN", "starting_structure": "a calculated one from the Materials Project"}, "ground_state": {"method": "r²SCAN", "program": "dft", "energy_above_hull_meV_per_atom": 18, "magnetic_order": "none"}, "notes_on_the_results": {"notes": ["Every transition is moved up by 1.73 eV, which without the coupling would make the least direct gap 4.08 eV, as in HSE06. The coupling narrows r²SCAN's least direct gap by 0.44 eV, to 1.91 eV, which the shift makes 3.64 eV. It narrows r²SCAN's band gap by 0.43 eV, and the same change turns the 4.04 eV in HSE06 into 3.61 eV.", "Some polarisation reaches 1 per μm at 3.72 eV, and at 4.12 eV all of them do, a spread of 0.39 eV. By axis, it is first reached at 3.76 eV along a, 3.72 eV along b and 4.12 eV along c.", "Up to 11 eV, the mean ε₂, smoothed by 0.1 eV, has peaks of 2.4 at 5.6 eV, 2.7 at 6.5 eV, 3.0 at 8.6 eV and 4.1 at 10.2 eV.", "Without the coupling, by the same functional and shift, absorption would reach 1 per μm at 4.45 eV, which is 0.41 eV above its band gap of 4.04 eV; the spread between polarisations would be 0.29 eV; the index at 589 nm would be 1.93; the Abbe number would be 25.8; a film's efficiency would be 0.0%.", "With an empty 5f shell, the real absorption can begin far under HSE06's gap. UO₃'s begins about 1 eV under it (Wei et al., Chem. Sci. 16, 6744, 2025), and uranyl salts absorb from 2.5 eV (Skrodzki et al., Sci. Rep. 8, 11629, 2018), though our HSE06 gives UO₂F₂ a gap of 5.0 eV. r²SCAN misplaces the f levels of uranium, so the transitions from or to them are unreliable.", "HSE06's own gap with the coupling is 3.48 eV, where this spectrum takes 3.61.", "The remaining notes are on the crystal's structure and ground state.", "The crystal lies 18 meV per atom above another structure of this formula, one from the Materials Project in space group Pbam."]}, "run_times": {"this_property": ["r²SCAN single point (28 atoms, 24 k-points): 19 s on 4 vCPUs (AMD EPYC).", "HSE06 single point with band energies (28 atoms, 24 k-points, bands at 6 k-points): 4.4 min on 16 vCPUs (AMD EPYC).", "r²SCAN+SOC single point with band energies (28 atoms, 24 k-points, with a search for the band edges over many further k-points): 31 s on 16 vCPUs (AMD EPYC).", "r²SCAN+SOC single point with independent-particle optics (28 atoms, 75 k-points, 2,025-point k-mesh for the optics, 268 empty bands): 95 min on 32 vCPUs (Intel Xeon).", "r²SCAN single point with independent-particle optics (28 atoms, 75 k-points, 2,025-point k-mesh for the optics, 246 bands): 2.9 min on 16 vCPUs (AMD EPYC).", "r²SCAN single point with independent-particle optics (28 atoms, 48 k-points, 24-point k-mesh for the optics, 246 bands, k·p interpolation between the k-points): 3.0 min on 4 vCPUs (AMD EPYC).", "Together these used 53 vCPU-hours."]}}